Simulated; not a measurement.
{"formula": "KB3SeO7", "space_group": "P2_1/c", "property": "electronic permittivity and Born charges", "method": {"name": "HSE06 perturbation theory, with the ions held, on the structure from r²SCAN", "program": "dft", "known_error": "In our tests of HSE06 on 19 crystals without moments, the electronic permittivity was typically 2% from the measured one, and at worst 35% too low."}, "notes": ["The indices and the reflectance, at normal incidence, hold well below the gap and above the vibrations, and the polarisability is by Clausius and Mossotti's relation. A single permittivity is a mean over directions, and the single index and the reflectance follow from the mean electronic permittivity. The principal indices are listed lowest first, and the birefringence is their spread.", "Tensors have x along a and y in the plane of a and b, and a Born tensor is that of the atom at its site's listed position, with a row for each direction of the field. An element's sites are numbered in the structure's order.", "The structure's stability wasn't tested in HSE06.", "The remaining notes are on the crystal's structure and ground state.", "The gap in r²SCAN is typically 20 to 30% too narrow, by our tests."], "values": {"electronic_permittivity": 2.27, "refractive_index": 1.51, "principal_refractive_indices": [1.489, 1.497, 1.535], "birefringence": 0.046, "reflectance_below_the_gap": 0.041, "electronic_polarisability_Å3_per_formula_unit": 12.5, "electronic_permittivity_tensor": [[2.24, 0, 0], [0, 2.36, 0], [0, 0, 2.22]], "born_charges_e": [{"site": "K", "mean": 1.19, "tensor": [[1.1, -0.05, 0.03], [-0.08, 1.19, 0.08], [-0.01, 0.03, 1.29]]}, {"site": "B1", "mean": 2.15, "tensor": [[0.85, -0.4, -0.14], [-0.57, 2.5, -0.68], [-0.06, -0.15, 3.08]]}, {"site": "B2", "mean": 2.16, "tensor": [[0.85, -0.48, 0], [-0.58, 2.93, 0.25], [-0.04, 0.73, 2.71]]}, {"site": "B3", "mean": 2.47, "tensor": [[3.06, 0.47, -0.02], [-0.58, 2.5, -0.42], [0.01, 0.11, 1.84]]}, {"site": "Se", "mean": 2.32, "tensor": [[2.81, 0.13, -0.03], [-0.19, 2.58, -0.1], [-0.02, -0.06, 1.57]]}, {"site": "O1", "mean": -1.6, "tensor": [[-0.57, 0.18, 0.14], [0.13, -1.76, -0.96], [0.07, -0.86, -2.47]]}, {"site": "O2", "mean": -1.44, "tensor": [[-0.58, -0.27, 0.12], [-0.3, -1.46, 0.23], [0.12, 0.41, -2.28]]}, {"site": "O3", "mean": -1.49, "tensor": [[-2.18, -0.91, -0.42], [-0.58, -1.35, 0.03], [-0.08, 0.05, -0.93]]}, {"site": "O4", "mean": -1.53, "tensor": [[-0.99, 0.14, -0.1], [0.36, -1.87, 0.69], [-0.1, 0.48, -1.72]]}, {"site": "O5", "mean": -1.55, "tensor": [[-1.01, 0.33, 0.05], [0.62, -2.39, -0.02], [0.11, -0.33, -1.24]]}, {"site": "O6", "mean": -1.14, "tensor": [[-0.96, -0.18, 0.18], [-0.22, -1.49, 0.68], [0.04, 0.16, -0.98]]}, {"site": "O7", "mean": -1.54, "tensor": [[-2.38, -0.69, 0.19], [-0.8, -1.38, 0.24], [-0.04, 0.08, -0.87]]}]}, "structure": {"cell": {"a": 4.6, "b": 17.814, "c": 8.664, "beta": 96.47}, "sites": [["K", "4e", 0.1643, 0.1045, 0.423], ["B", "4e", 0.0291, 0.6886, 0.5176], ["B", "4e", 0.028, 0.7374, 0.7747], ["B", "4e", 0.2004, 0.6084, 0.7416], ["Se", "4e", 0.31, 0.0196, 0.8082], ["O", "4e", 0.0149, 0.1995, 0.1402], ["O", "4e", 0.0372, 0.246, 0.8847], ["O", "4e", 0.0378, 0.5408, 0.787], ["O", "4e", 0.1305, 0.622, 0.575], ["O", "4e", 0.1352, 0.6725, 0.8371], ["O", "4e", 0.3771, 0.5556, 0.2112], ["O", "4e", 0.4853, 0.0929, 0.7168]], "relaxed_in": "r²SCAN", "starting_structure": "a calculated one from the Materials Project"}, "ground_state": {"method": "r²SCAN", "program": "dft", "energy_above_hull_meV_per_atom": 0, "magnetic_order": "none"}, "run_times": {"this_property": ["HSE06 single point (48 atoms, 6 k-points): 69 s on 16 vCPUs (Intel Xeon).", "HSE06 DFPT permittivity and Born charges with their ground state (48 atoms, 6 k-points, further k-points of its own for the field's response): 3.7 min on 32 vCPUs (Intel Xeon).", "Together these used 2.3 vCPU-hours."]}}